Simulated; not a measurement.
{"molecule": "Ca(allyl)", "what": "The cross section and rate for the ionisation of (allyl)calcium by electrons, with its polarisability, in the gas", "formula": "C3H5Ca", "ligands": {"allyl": "allyl"}, "about": "Each species is calculated as one molecule in vacuum, in its lowest form found. Molecules are chosen to fill series, and some have never been made.", "series": ["The ions of M(allyl), in the gas", "The ions of CaX, in the gas"], "method": {"structure": "The lowest form found of the neutral, a doublet, from starts that the learned potential OrbMol-v2 proposed. It was relaxed in ωB97X-D3(BJ), in PySCF.", "cross_section": "The binary-encounter-Bethe (BEB) model of Kim and Rudd (Phys. Rev. A 50, 3954), a formula with no fitted constant, on the binding and kinetic energies of Hartree–Fock orbitals from PySCF 2.15.1. Those are in def2-TZVP. The level with the largest share (94%) of the orbital that ωB97X-D3(BJ)'s ion lacks is moved to ωB97M-V's vertical ionisation energy, as is any that lies above that, and the others keep Hartree–Fock's energies, which are often too deep. The rates depend strongly on those levels, so they're rougher than the peak. It's the total over all the ions that a collision gives, but leaves out excitation followed by autoionisation. Orbitals of like energies are listed together. Atoms beyond Ne have that basis uncontracted, and SBKJC core potentials, after Huo and Kim (Chem. Phys. Lett. 319, 576). Ionisation from those cores is left out.", "on_G₀W₀'s_levels": "The same sum, on ωB97X-D3(BJ)'s orbitals in that basis, with their binding energies from PySCF's G₀W₀ (density-fitted, by analytic continuation), and with no level moved. Each estimates a band of the photoelectron spectrum, without spin–orbit coupling, though beyond about 20 eV a real band often breaks up into satellites. Levels that DFT puts deeper than 40 eV only keep DFT's energies, and are marked so. A level's make-up is Löwdin's, in the free atoms' orbitals. Each spin has levels of its own, which only roughly stand for the ion's multiplets.", "dipole_and_polarisability": "ωB97M-V without its VV10 term, in PySCF, with all electrons in x2c-TZVPPall and diffuse functions. The polarisability is the electronic part alone, from the dipole in small static fields."}, "checks_against_measurements": ["On 13 measured peak cross sections of main-group molecules (etchants, CO2 and halides of Si, Ga, Ge and Sn), BEB on Hartree–Fock's levels is off by a mean of 1.54 Å² (20.6%), and it misses the limits that were set beforehand (20% in values, 50% in their differences, and 85% of those with the right sign). Its mean signed error is -9.8%, and its largest is 3.71 Å². Its differences between related molecules are 38% off, and 10 of the 11 that are clearly not zero have the right sign. On those 13, BEB on G₀W₀'s levels is off by 22.7%, and misses the limits too. On 7 more (alcohols, oxides of nitrogen and C2H2), which are too few to judge, the two are off by 12.5% and 20.6%, or 16.1% and 19.5% with a rough value for SiMe4.", "The rates, and the cross sections away from the peak, aren't checked.", "On 240 measured photoelectron bands up to 20 eV, of 50 small closed-shell molecules with no metal (matched in order), G₀W₀ is off by a mean of 0.24 eV (1.6%) and at most 1.0 eV, which passes the limit of 3% that was set beforehand. On 58 measured first bands of closed shells, many with heavy atoms, G₀W₀ is off by a mean of 0.15 eV (1.3%) and at most 0.5 eV, which passes the limit of 3% that was set beforehand. Radicals' aren't checked.", "On 16 measured polarisabilities (of hydrides, halides, three metallocenes and OsO4), ωB97M-V is off by a mean of 0.31 Å³ (3.6%), which passes the limit of 6% that was set beforehand, as do its trends. It had no case like this one, so this counts as unchecked."], "vertical_ionisation_energy_eV": {"ωB97M-V": 5.21, "PBE0-D3(BJ)": 5.33, "r²SCAN-D4": 5.25, "B2GP-PLYP-D3(BJ)": 5.37, "CCSD(T)": 5.39}, "Hartree–Fock_orbitals_[binding_eV,kinetic_eV,electrons]": [[5.4, 3.7, 1, "moved to the ionisation energy"], [7.7, 27.2, 2], [12.1, 25.2, 2], [13.6, 29.0, 2], [14.2, 31.4, 2], [15.8, 31.5, 2], [17.4, 27.3, 2], [20.4, 31.5, 2], [24.6, 37.6, 2], [29.0, 39.1, 2], [305.1, 435.9, 6]], "BEB_cross_section_Å²": {"8 eV": 2.34, "10 eV": 3.93, "12 eV": 5.07, "15 eV": 6.59, "20 eV": 8.78, "30 eV": 11.3, "50 eV": 12.7, "70 eV": 12.3, "100 eV": 11.3, "200 eV": 8.32, "500 eV": 4.64, "1000 eV": 2.76}, "its_peak": {"eV": 52, "Å²": 12.7}, "BEB_rate_coefficient_for_Maxwellian_electrons_m³_per_s": {"kT = 2 eV": {"value": 5.1e-15, "with_the_methods'_highest_and_lowest_ionisation_energies": [4.5e-15, 5.1e-15]}, "kT = 3 eV": {"value": 1.7e-14, "with_the_methods'_highest_and_lowest_ionisation_energies": [1.5e-14, 1.7e-14]}, "kT = 5 eV": {"value": 5.1e-14, "with_the_methods'_highest_and_lowest_ionisation_energies": [4.8e-14, 5.1e-14]}, "kT = 10 eV": {"value": 1.5e-13, "with_the_methods'_highest_and_lowest_ionisation_energies": [1.4e-13, 1.5e-13]}}, "on_G₀W₀'s_levels": {"G₀W₀_levels_[binding_eV,kinetic_eV,electrons,make-up]": [[5.6, 4.1, 1, "84% Ca 4s"], [7.6, 28.8, 2, "93% C 2p"], [11.3, 27.1, 2, "86% C 2p"], [12.6, 29.1, 2, "60% C 2p, 37% H 1s"], [13.1, 32.7, 2, "66% C 2p, 32% H 1s"], [14.5, 31.4, 2, "70% C 2p, 26% H 1s"], [15.9, 27.8, 2, "64% C 2p, 27% H 1s"], [18.3, 32.0, 2, "38% C 2p, 34% H 1s"], [21.2, 38.4, 2, "48% C 2s, 26% C 2p"], [24.8, 39.8, 2, "68% C 2s"], [279.0, 435.4, 6, "99% C 1s", "DFT's"]], "BEB_cross_section_Å²": {"8 eV": 1.75, "10 eV": 3.26, "12 eV": 4.45, "15 eV": 6.22, "20 eV": 8.79, "30 eV": 11.8, "50 eV": 13.4, "70 eV": 13.1, "100 eV": 12.0, "200 eV": 8.86, "500 eV": 4.94, "1000 eV": 2.93}, "its_peak": {"eV": 54, "Å²": 13.4}, "BEB_rate_coefficient_for_Maxwellian_electrons_m³_per_s": {"kT = 2 eV": 3.9e-15, "kT = 3 eV": 1.4e-14, "kT = 5 eV": 4.7e-14, "kT = 10 eV": 1.5e-13}, "agreement": "Its first level, at 5.58 eV, is 7% above ωB97M-V's vertical ionisation energy. Its peak is 6% above that on Hartree–Fock's levels, and its rate at kT = 3 eV is 16% below theirs."}, "in_ωB97M-V": {"dipole_moment_D": 1.09, "mean_polarisability_Å³": 23.8}, "atoms_in_ωB97X-D3(BJ)_Å": "Ca 0.000 0.000 0.000; C -0.005 2.426 -0.711; C 0.808 1.782 -1.641; C 0.464 0.663 -2.395; H -1.089 2.387 -0.839; H 0.366 3.282 -0.161; H 1.869 2.038 -1.613; H 1.179 0.226 -3.081; H -0.586 0.496 -2.645", "run_times": ["ωB97X-D3(BJ) relaxations of a neutral species, with its vibrations, and its single points in four functionals and with spin–orbit coupling, and its ions at that structure, its Hartree–Fock orbitals and its dipole in small fields, in PySCF (9 atoms): 509 s on 4 vCPUs (AMD EPYC).", "ωB97X-D3(BJ) single points of a neutral and its cation, with the neutral's Hartree–Fock orbitals and G0W0 levels, in PySCF (9 atoms): 33 s on 4 vCPUs (AMD EPYC)."]}